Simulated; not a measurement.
{"formula": "Zr6Mn7", "space_group": "C2/m", "property": "electric field gradients and quadrupole couplings", "method": {"name": "r²SCAN", "program": "dft", "known_error": "In our tests on 74 crystals, none a known magnet or with a U, 83 quadrupole couplings lay typically 10% from the measured ones, but small ones can be far off, and in four salts with nearly degenerate d orbitals Fe's Mössbauer splittings were mostly 1.6 to 3 times too large."}, "notes": ["The gradients are for atoms at rest. Vzz is the tensor's principal value of largest size. A coupling is the size of eQVzz/h, for the isotope's tabulated quadrupole moment Q (Stone, IAEA, INDC(NDS)-0833, 2021). A site's number counts its element's sites in the structure's order.", "The gradients are those of the magnetic state, whose order, uneven filling of the orbitals or slight distortion can give a site a gradient or an asymmetry that the structure's symmetry forbids. Where it makes a site's atoms differ, the largest is given. An NQR line leaves out the hyperfine field of that order, which would split it.", "The remaining notes are on the crystal's structure and ground state.", "A non-collinear magnetic order, of which none was calculated, may be lower.", "r²SCAN can give a metal moments that are too large, or that the real one lacks, and can choose the wrong order.", "r²SCAN's large moments on Mn made several metals' volumes over 5% too large in our tests."], "caution": "Some of these results are doubtful; see the notes after them.", "values": {"sites": {"Zr1": {"Vzz_1e21_V_per_m2": -7.53, "asymmetry": 0.49, "isotope": "91Zr", "quadrupole_coupling_size_MHz": 32.0, "highest_NQR_line_MHz": 9.21}, "Zr2": {"Vzz_1e21_V_per_m2": -2.32, "asymmetry": 0.85, "isotope": "91Zr", "quadrupole_coupling_size_MHz": 9.87, "highest_NQR_line_MHz": 2.68}, "Zr3": {"Vzz_1e21_V_per_m2": 9.94, "asymmetry": 0.27, "isotope": "91Zr", "quadrupole_coupling_size_MHz": 42.3, "highest_NQR_line_MHz": 12.5}, "Mn1": {"Vzz_1e21_V_per_m2": -1.67, "asymmetry": 0.74, "Vzz_axis": "at 78° to its shortest bond (to Mn)", "isotope": "55Mn", "quadrupole_coupling_size_MHz": 13.3, "highest_NQR_line_MHz": 3.68}, "Mn2": {"Vzz_1e21_V_per_m2": -1.51, "asymmetry": 0.05, "Vzz_axis": "along a", "isotope": "55Mn", "quadrupole_coupling_size_MHz": 12.1, "highest_NQR_line_MHz": 3.62}, "Mn3": {"Vzz_1e21_V_per_m2": -1.18, "asymmetry": 0.28, "Vzz_axis": "at 67° to its shortest bond (to Mn)", "isotope": "55Mn", "quadrupole_coupling_size_MHz": 9.43, "highest_NQR_line_MHz": 2.79}}}, "structure": {"cell": {"a": 8.92, "b": 5.335, "c": 10.195, "beta": 105.7}, "sites": [["Zr", "4i", 0.1666, 0, 0.5022], ["Zr", "4i", 0.3495, 0, 0.0486], ["Zr", "4i", 0.4545, 0, 0.3558], ["Mn", "2a", 0, 0, 0], ["Mn", "4i", 0.0855, 0, 0.777], ["Mn", "8j", 0.1638, 0.2521, 0.2206]], "relaxed_in": "r²SCAN", "starting_structure": "a calculated one from the Alexandria database"}, "ground_state": {"method": "r²SCAN", "program": "dft", "energy_above_hull_meV_per_atom": 36, "magnetic_order": "ferrimagnetic", "kind_of_order_is_decided_in_this_method": false}, "notes_on_the_results": {"notes": ["By Löwdin's projections, Mn1's d orbitals hold 5.66 electrons, and dxy + dx²−y² − (dxz + dyz)/2 − dz² is −0.06, with z along the axis of Vzz; Mn2's d orbitals hold 5.59 electrons, and dxy + dx²−y² − (dxz + dyz)/2 − dz² is −0.01, with z along the axis of Vzz; Mn3's d orbitals hold 5.64 electrons, and dxy + dx²−y² − (dxz + dyz)/2 − dz² is −0.06, with z along the axis of Vzz. These counts move charge from anions to cations, so they compare only between sites with like neighbours, and to about 0.03 electron. A positive imbalance makes Vzz more positive, but uneven p orbitals, which aren't counted, often outweigh it.", "At Zr1, Zr2 and Zr3, a coarser mesh of k-points may change the gradient by up to a quarter, or by 0.04 × 10²¹ V/m² where it is small.", "Where the asymmetry is near 1, Vzz's sign and axis say little.", "The remaining notes are on the crystal's structure and ground state.", "The magnetic order is undecided, since the lowest states are too close to rank with confidence.", "Against the structure on which the magnetic orders were first compared, the lowest one's relaxation strains the crystal by up to 4.0% and shifts atoms by up to 0.09 Å.", "The starting and relaxed structures are both distorted forms of one more symmetric crystal, but about different axes of it. The given structure, and any values by direction, are those of one domain of that distortion. A mixture of domains, or warmth, could average the distortion out."]}, "run_times": {"this_property": ["r²SCAN single point with electric field gradients, 2 runs (13 atoms, spin-polarised): 95 s (360 k-points) and 3.1 min (840 k-points) on 16 vCPUs (AMD EPYC).", "r²SCAN single point (13 atoms, 360 k-points, spin-polarised): 2.0 min on 16 vCPUs (AMD EPYC).", "Together these used 1.8 vCPU-hours."]}}